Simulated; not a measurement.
{"formula": "BaIr4As12", "space_group": "Im-3", "property": "optical response and colour of a metal", "method": {"name": "r²SCAN", "program": "dft", "known_error": "In our tests on 21 metals, its reflectance near 633 nm missed the measured one by 4 percentage points in the median, but by 19 to 28 in copper, TiN and AuAl₂, and in an earlier test by 38 in VN."}, "notes": ["The spectrum is that of independent particles, without local fields or spin–orbit coupling. The free electrons' damping isn't calculated, but taken as 0.1 eV. The transitions between bands are smeared by 0.1 eV, and their lifetimes, which would smooth peaks and dips, are left out.", "A reflectance is a flat surface's at normal incidence, and the colour is that of its mirror reflection in daylight. They and ε are means over polarisations. The film is free-standing and has that mean ε, and the sunlight is AM1.5G. The sphere is far smaller than the wavelength, and a value for a range is a mean over photon energy.", "The lowest plasmon is taken as the first energy at which ε₁ rises through zero with an ε₂ under 2, or under 5 if that zero is sharp. The strongest peak of energy loss can lie far higher. Over 8 eV ε₁ often grazes zero, so the plasmon can be many eV wide, and another zero could have counted. Its energy hasn't been tested against measurement."], "structure": {"cell": {"a": 8.644}, "sites": [["Ba", "2a", 0, 0, 0], ["Ir", "8c", 0.25, 0.25, 0.25], ["As", "24g", 0, 0.1488, 0.3517]], "relaxed_in": "r²SCAN", "starting_structure": "a guess, made by putting other elements into another crystal's structure, and relaxing or resizing it with learned potentials"}, "values": {"unscreened_plasma_energy_of_free_electrons_eV": 2.32, "lowest_plasmon_eV": 22.02, "interband_onset_eV": null, "reflectance_percent": {"450 nm": 47, "550 nm": 42, "633 nm": 38, "650 nm": 37}, "permittivity_at_633_nm": {"ε1": 16, "ε2": 4.8}, "interband_ε2": {"0.5 eV": 32, "0.75 eV": 20, "1 eV": 12, "1.25 eV": 5.8, "1.5 eV": 3.5, "2 eV": 5.1, "3 eV": 20, "5 eV": 14}, "colour_CIELAB": {"L*": 71, "a*": -4, "b*": -6, "C*": 7}, "sunlight_absorbed_by_an_opaque_piece_percent": 58, "daylight_through_a_10_nm_film_percent": 34, "absorption_of_a_small_sphere_in_water_um2_per_um3": {"400 to 700 nm": 4.5, "700 to 1350 nm": 6.9}, "mean_interband_ε2_from_800_to_2500_nm": 13}, "ground_state": {"method": "r²SCAN", "program": "dft", "energy_above_hull_meV_per_atom": 71, "magnetic_order": "none"}, "notes_on_the_results": {"notes": ["The mean ε₁ first rises through zero at 1.15 eV, but with an ε₂ of 8.2 that is too damped to count as a plasmon. The lowest zero that is sharp, or has little loss, is the plasmon at 22.02 eV.", "Up to 8 eV, the mean ε₂ of the transitions between bands has a local peak of 25 at 3.4 eV. It is already over 1 at 0.3 eV, the lowest energy that is looked at, so no onset is given. A clear window, in which it stays under 1 just above the plasmon, is looked for only where the plasmon lies under 5 eV.", "Between 0.5 and 5 eV, a small sphere of it in water absorbs with its most prominent peak at 1.17 eV, where its cross-section for each volume is 13 μm² per μm³ and ε is 0.49 + 7.8i. By 5 eV that cross-section has risen further, to 38. The sphere's plasmon needs ε₁ near −3.5 and a small ε₂.", "The remaining notes are on the crystal's structure and ground state.", "The ground state's Fermi level lies about 0.4 eV above a gap of about 0.3 eV, with 2 electrons between them for every 17 atoms."]}, "run_times": {"this_property": ["r²SCAN single point with independent-particle optics (17 atoms, 6×6×6 k-mesh, 252 bands, k·p interpolation between the k-points): 1.8 min on 4 vCPUs (Intel Xeon)."]}}